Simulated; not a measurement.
{"formula": "K3Ce2InS6", "space_group": "C2/m", "property": "band gap", "method": {"name": "HSE06, without phonons or spin–orbit coupling", "program": "dft", "known_error": "We have no test on such magnets, and in our tests on 44 magnetic insulators of 3d metals HSE06 missed the measured gap by 0.7 eV on average."}, "notes": ["HSE06's band edges were sought on its k-mesh, at points where the ground state's bands lie at or near their edges, and where its own levels pointed to a narrower gap. So a place that symmetry doesn't fix is usually taken from those bands, and is only rough.", "HSE06 with spin–orbit coupling isn't set up here for magnets.", "Spin–orbit coupling, which is left out, splits a partly filled f shell, and may change this gap markedly.", "Coordinates of k are in the reciprocal axes of the conventional cell.", "The remaining notes are on the crystal's structure and ground state.", "r²SCAN leaves the 4f electron of trivalent Ce at the Fermi level, which can make an insulator a metal. A partly filled 4f shell has several states in r²SCAN, and a calculation can end in one that is up to 0.1 eV per atom above the lowest.", "r²SCAN+rVV10 can choose the wrong magnetic order, or give one to a crystal that really has none."], "caution": "The crystal's structure or ground state is in some doubt; see the notes after the results.", "structure": {"cell": {"a": 7.105, "b": 12.311, "c": 7.679, "beta": 108.03}, "sites": [["K", "2a", 0, 0, 0], ["K", "4g", 0, 0.3317, 0], ["Ce", "4h", 0, 0.1665, 0.5], ["In", "2d", 0, 0.5, 0.5], ["S", "4i", 0.2531, 0, 0.707], ["S", "8j", 0.2273, 0.3417, 0.7072]], "relaxed_in": "r²SCAN+rVV10", "starting_structure": "a calculated one from the Alexandria database"}, "values": {"band_gap_eV": 2.55, "gap_type": "direct", "valence_top_at": "near k = (0.34, 1, −0.37)", "conduction_bottom_at": "near k = (0.34, 1, −0.37)", "least_direct_gap_eV": 2.55, "band_gap_with_spin_orbit_eV": null}, "ground_state": {"method": "r²SCAN+rVV10", "program": "dft", "energy_above_hull_meV_per_atom": 44, "band_gap_eV": 0.39, "magnetic_order": "antiferromagnetic", "kind_of_order_is_decided_in_this_method": false}, "notes_on_the_results": {"notes": ["The valence bands are as high at the zone-boundary point k = (0, 1, 0), to within 0.01 eV.", "The remaining notes are on the crystal's structure and ground state.", "The magnetic order is undecided, since the lowest states are too close to rank with confidence.", "The gap depends on the order: in r²SCAN+rVV10 and on the same k-points, another state, with a net moment of 2.0 μB per formula unit, has a gap that is 0.10 eV narrower."]}, "run_times": {"this_property": ["HSE06 single point with band energies (12 atoms, 3×3×3 k-mesh, bands at 6 k-points, spin-polarised): 7.9 min on 16 vCPUs (Intel Xeon)."]}}